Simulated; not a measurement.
{"formula": "Mn3CuAl4", "space_group": "P4/mmm", "property": "relaxed structure and formation energy", "method": {"name": "r²SCAN", "program": "dft", "known_error": "On magnetic metals in our tests, it missed measured formation enthalpies by 0.08 eV per atom and volumes by 2% on average. Its competing phases and elements may have used any of our builds. Put on one zero, their energies agreed within 0.13 meV per atom in nine of ten, but about one magnetic run in fifty ended in another state."}, "notes": ["A learned potential took the relaxation's first steps, and DFT finished it. No distortion of lower symmetry was looked for, except any that an order of spins or orbitals brings, so the crystal may be unstable against one.", "The hull is built from a list of measured and predicted phases of these elements, in the same method. Most of those were relaxed by a learned potential and then loosely by DFT, which in a few left the potential's cell as it was.", "In our tests the cohesive energies of 22 transition metals missed by 0.4 eV per atom on average, and a compound carries its elements' errors in proportion.", "The states at the Fermi level are averaged over about 0.1 eV.", "A label such as Mn1 counts that element's sites, in the structure's order.", "The formation energy is relative to antiferromagnetic δ-Mn (lower in r²SCAN than its usual form), fcc Cu and fcc Al.", "r²SCAN can give a metal moments that are too large, or that the real one lacks, and can choose the wrong order.", "r²SCAN's large moments on Mn made several metals' volumes over 5% too large in our tests."], "values": {"formation_energy_eV_per_atom": -0.302, "energy_above_hull_meV_per_atom": 1, "cohesive_energy_eV_per_atom": 3.8, "band_gap_eV": 0.0, "states_at_fermi_level_per_eV_per_atom": 0.33, "unenhanced_sommerfeld_coefficient_mJ_per_K2_per_mol_of_atoms": 0.79, "density_g_per_cm3": 5.13, "volume_Å3_per_atom": 13.6, "magnetic_order": "antiferromagnetic", "kind_of_order_is_decided_in_this_method": true, "net_moment_μB_per_formula_unit": 0.0, "dimensions_of_bonding": 3, "is_polar": false, "nearest_neighbours_Å": {"Cu–Al": 2.58, "Mn–Al": 2.64}, "neighbours": {"Mn1": "8 Al at 2.66 Å and 4 Mn at 2.79 Å [cuboctahedron]", "Mn2": "8 Al (4 at 2.64 and 4 at 2.66 Å) and 4 Mn at 2.79 Å [cuboctahedron]", "Cu": "8 Al at 2.58 Å and 4 Cu at 2.79 Å [cuboctahedron]", "Al1": "8 Mn at 2.66 Å and 4 Al at 2.79 Å [cuboctahedron]", "Al2": "4 Cu at 2.58 Å, 4 Mn at 2.64 Å and 4 Al at 2.79 Å [cuboctahedron]"}, "shortest_distances_of_other_pairs_Å": {"Mn–Cu": 3.41}, "lowest_mixture_of_other_formulas": [{"formula": "MnAl", "space_group": "P4/mmm", "share_of_atoms": 0.5, "formation_energy_eV_per_atom": -0.324, "structure_is_from": "the Materials Project"}, {"formula": "MnCuAl2", "space_group": "P4/mmm", "share_of_atoms": 0.5, "formation_energy_eV_per_atom": -0.283, "structure_is_from": "the Materials Project"}], "energy_above_that_mixture_meV_per_atom": 1}, "structure": {"cell": {"a": 2.794, "c": 13.933}, "sites": [["Mn", "1a", 0, 0, 0], ["Mn", "2g", 0, 0, 0.2555], ["Cu", "1b", 0, 0, 0.5], ["Al", "2h", 0.5, 0.5, 0.1275], ["Al", "2h", 0.5, 0.5, 0.3813]], "relaxed_in": "r²SCAN", "before_relaxation": {"source": "a guess, made by putting other elements into another crystal's structure, and relaxing or resizing it with learned potentials", "space_group": "P4/mmm", "cell": {"a": 2.769, "c": 13.848}, "sites": [["Mn", "1a", 0, 0, 0], ["Mn", "2g", 0, 0, 0.256], ["Cu", "1b", 0, 0, 0.5], ["Al", "2h", 0.5, 0.5, 0.1279], ["Al", "2h", 0.5, 0.5, 0.3808]]}}, "notes_on_the_results": {"notes": ["Another structure of this formula, one from Alexandria in space group Pmmm, lies 18 meV per atom above the crystal.", "The relaxed crystal is itself among the listed phases, one built by analogy with a form of Mn₃CoAl₄."]}, "run_times": {"relaxation_and_ground_state": ["The learned potential PET-OMat, first guess at the structure, which DFT may not use (8 atoms): 7 s on 4 vCPUs (AMD EPYC).", "r²SCAN single point, 14 runs: from 9 s (8 atoms, 98 k-points, spin-polarised) to 33 s (8 atoms, 800 k-points, spin-polarised) on 4 vCPUs (AMD EPYC), summing to 4.1 min.", "r²SCAN single point, 5 runs (16 atoms, spin-polarised): from 9 s (200 k-points, light settings) to 16 s (400 k-points) on 16 vCPUs (AMD EPYC), summing to 57 s.", "r²SCAN relaxation, 6 runs (spin-polarised): from 12 s (8 atoms, 800 k-points, 5 steps) to 21 s (16 atoms, 196 k-points, 7 steps) on 16 vCPUs (AMD EPYC), summing to 93 s.", "r²SCAN single point with band energies (16 atoms, 400 k-points, bands at 147 k-points, spin-polarised): 27 s on 16 vCPUs (AMD EPYC).", "Together these used 64 vCPU-minutes."]}}